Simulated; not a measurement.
{"material": "amorphous SiO₂/largely crystalline HfO₂ with an oxide layer of Rb", "family": "dipole layers between amorphous silica and largely crystalline hafnia", "design": {"dopant": "Rb", "codopant": null, "share": 50}, "added_cations_1e14_per_cm2": {"Rb": 7.26}, "method": "Learned potentials made this structure. NEP89 quenched the two films, and PET-MAD relaxed them, and then, with every mass set to 25 u, melted the middle of the stack at 5000 K, held it at 3200 K for 4.5 ps, cooled it to 1400 K in 9 ps and then to 100 K, and relaxed it. r²SCAN at 500 eV (PAW, Γ point, dipole correction) then relaxed it for up to 12 steps, towards 0.12 eV/Å. Atoms tagged 0 stayed where the potentials put them, and those tagged 2 moved as one body. The undoped stacks' and crystalline oxides' values were calculated beforehand in the DFT code, with the same PAW files. A threshold shift is the vacuum step of a blank, which is the same stack with a layer of HfO₂, less this stack's.", "check_against_measurements": "This method missed its check: for six elements, differences between mean shifts were 0.32 V off, where 0.25 was allowed and predicting no change gives 0.44. That supports a large change's direction, and not its size. The other quantities are unchecked. No measured shift was compared for Rb.", "limits": "There is no silicon channel, gate metal or fixed charge, and the layer was put at the interface by hand. The potentials have no explicit long-range electrostatics. PET-MAD's energies favour large dipoles more than r²SCAN's do, so it probably exaggerates differences between layers. The slab's free faces can set its gap. The melt's height is fixed by an assumed volume for each oxide, which the added thickness mostly repeats.", "note": "This is one small glass. Its step scatters from glass to glass by 0.6 to 1.2 V, depending on the layer, so only the mean of many is a prediction. A state's shares are as the DFT code divides it among the atoms, and another division would give other shares.", "zero_of_the_shifts": "The blank only adds HfO₂ to HfO₂, which should shift nothing, yet its vacuum step lies 0.26 ± 0.05 V from that of the stack with no layer, for an unknown cause. So the zero of these shifts is unsure by about that much, and those from the blank were mostly more negative than the measured ones.", "threshold_shift_of_all_cells_V": {"mean": -2.166, "standard_error": 0.126, "cells": 112, "mean_from_the_stack_with_no_layer": -1.906}, "r2SCAN": {"vacuum_step_hafnia_less_silica_eV": 1.104, "slab_gap_eV": 2.605, "highest_filled_state_shares": {"Si": 0.0, "O": 0.92, "Hf": 0.05, "Rb": 0.03}, "lowest_empty_state_shares": {"Si": 0.31, "O": 0.66, "Hf": 0.0, "Rb": 0.03}, "threshold_shift_V": -2.345, "largest_force_left_eV_per_angstrom": 0.111, "dopants": {"Rb": {"effective_coordination_number": 5.07, "oxygen_bond_angstrom": 2.893, "share_of_its_oxygens_on_Si": 0.74, "share_of_its_oxygens_on_Hf": 0.42}}, "Si_O_Si_bridges": 42, "oxygens_on_one_Si": 12, "O_O_bonds": 0}, "structure_from_the_learned_potentials": {"cell_angstrom": [10.5, 10.5, 29.0], "elements": "Si Si O O O O Si Si O Si Si Si O O Si O O O O O Si Si Si O Si Si O O Si Si O Si O O O O O Si Si O O O O O O O O O O O Si O Si O O O Si O O O Si O O O O O O O O Si Si O O O O O Hf Hf Hf O O O Hf O O O O O Hf O Hf O Hf O O O O Hf O O Hf O Hf Hf Hf O O Hf Hf O Hf O O O O O Hf O O O O O Hf Hf Hf O Hf O Hf O O O O O O Hf O O O O O Hf O Hf Rb Rb O Rb O Rb Rb Rb Rb O O Rb", "tags": "111011101000100000101010100111110001000011100110010010100101111001100101112111111212122221212121122212221112112222121112212121122211112222221121111111111111", "positions_angstrom": [[0.551, 1.495, 10.462], [8.165, 1.12, 9.032], [1.734, 5.627, 9.334], [2.651, 1.291, 7.031], [3.256, 7.67, 13.052], [0.84, 1.524, 11.991], [4.002, 7.946, 11.72], [8.625, 1.405, 5.922], [3.132, 4.176, 10.963], [2.862, 2.906, 6.962], [1.826, 6.92, 8.314], [10.411, 3.842, 5.872], [4.157, 6.629, 10.702], [6.499, 3.457, 7.195], [7.624, 4.631, 7.239], [4.256, 3.054, 6.04], [7.015, 5.874, 6.415], [8.949, 10.359, 5.499], [5.536, 8.531, 11.837], [7.37, 8.236, 5.373], [6.649, 3.196, 14.879], [3.783, 0.12, 7.069], [2.18, 4.061, 9.624], [3.461, 9.398, 6.038], [7.129, 8.159, 11.715], [7.291, 8.768, 8.58], [8.755, 1.414, 7.565], [7.318, 6.602, 12.287], [6.907, 5.068, 12.622], [7.073, 3.959, 9.905], [7.551, 2.686, 16.152], [3.014, 0.621, 16.375], [2.096, 7.242, 5.168], [6.136, 8.044, 7.69], [7.091, 1.838, 5.436], [3.38, 7.749, 18.244], [9.135, 4.276, 6.785], [0.604, 6.722, 5.656], [6.324, 7.329, 6.226], [3.176, 3.6, 8.42], [0.945, 3.026, 9.787], [8.517, 4.394, 18.215], [7.241, 2.36, 9.604], [7.843, 4.937, 8.803], [9.776, 2.42, 5.29], [7.462, 8.05, 10.037], [1.592, 8.317, 9.098], [1.421, 3.504, 6.455], [3.222, 7.095, 7.491], [7.662, 4.246, 11.394], [3.409, 7.758, 6.013], [8.639, 8.682, 7.621], [4.5, 5.081, 10.997], [4.869, 7.239, 5.504], [3.23, 9.205, 10.931], [10.0, 7.893, 5.391], [8.78, 8.806, 5.972], [1.528, 0.387, 9.68], [7.026, 10.352, 8.828], [5.515, 4.411, 9.904], [5.182, 4.522, 16.994], [5.275, 4.901, 12.425], [9.488, 1.068, 9.978], [5.224, 0.85, 6.844], [3.758, 9.966, 8.53], [7.351, 4.55, 14.085], [2.061, 9.78, 16.521], [0.204, 5.249, 5.035], [0.657, 6.54, 7.273], [2.509, 9.624, 9.552], [5.748, 2.313, 6.323], [6.291, 2.168, 13.746], [3.723, 4.616, 17.741], [3.623, 2.548, 19.803], [7.905, 2.504, 23.959], [8.734, 0.621, 18.161], [7.455, 6.191, 18.532], [4.778, 4.23, 19.881], [4.698, 7.716, 19.808], [6.162, 7.966, 18.451], [3.557, 0.665, 18.009], [2.655, 6.009, 23.953], [10.069, 7.744, 19.86], [10.346, 2.507, 23.902], [0.988, 0.75, 18.484], [7.907, 6.003, 23.954], [2.648, 9.508, 23.957], [10.3, 7.76, 21.946], [9.051, 7.756, 23.532], [2.199, 2.069, 16.436], [6.464, 9.504, 22.432], [0.906, 2.513, 20.309], [9.052, 0.753, 23.534], [0.901, 6.008, 20.213], [7.577, 4.251, 22.143], [8.645, 7.836, 18.169], [8.92, 9.502, 20.178], [3.798, 0.755, 23.532], [5.05, 0.754, 21.948], [7.58, 0.752, 22.146], [2.073, 2.44, 18.487], [5.051, 7.753, 21.945], [3.798, 7.757, 23.529], [3.801, 4.256, 23.534], [10.048, 0.771, 19.854], [6.218, 9.64, 20.36], [8.925, 2.512, 19.849], [1.215, 6.009, 22.426], [7.485, 9.543, 18.788], [6.205, 2.458, 20.301], [6.465, 6.003, 22.431], [7.578, 7.756, 22.144], [5.05, 4.255, 21.949], [10.302, 0.755, 21.946], [0.948, 9.481, 20.316], [10.347, 6.008, 23.899], [2.1, 6.065, 18.231], [5.87, 3.621, 18.182], [3.674, 5.909, 19.99], [2.328, 7.76, 22.138], [2.33, 0.759, 22.141], [3.708, 9.552, 20.006], [6.464, 2.501, 22.432], [7.568, 2.405, 18.286], [1.212, 9.509, 22.427], [0.972, 4.154, 18.336], [4.886, 0.789, 19.768], [10.342, 9.509, 23.902], [1.215, 2.508, 22.429], [2.653, 2.508, 23.958], [3.991, 0.452, 15.154], [0.862, 7.847, 18.346], [8.895, 6.067, 20.06], [1.646, 6.085, 16.408], [5.089, 9.504, 23.9], [9.052, 4.253, 23.53], [5.095, 2.504, 23.906], [5.097, 6.008, 23.905], [7.9, 9.505, 23.965], [2.329, 4.258, 22.143], [6.213, 5.896, 20.146], [10.016, 4.312, 19.805], [10.301, 4.254, 21.944], [2.179, 9.438, 18.597], [1.649, 9.915, 13.422], [3.253, 2.898, 13.833], [8.021, 9.163, 12.498], [9.722, 6.364, 10.513], [6.252, 0.688, 18.272], [10.421, 8.051, 15.877], [6.733, 10.348, 14.932], [4.093, 7.627, 15.57], [10.322, 3.955, 15.801], [5.227, 3.81, 15.548], [6.105, 5.833, 16.976], [5.567, 0.855, 11.539]]}, "structure_after_r2SCAN": {"cell_angstrom": [10.5, 10.5, 29.0], "elements": "Si Si O O O O Si Si O Si Si Si O O Si O O O O O Si Si Si O Si Si O O Si Si O Si O O O O O Si Si O O O O O O O O O O O Si O Si O O O Si O O O Si O O O O O O O O Si Si O O O O O Hf Hf Hf O O O Hf O O O O O Hf O Hf O Hf O O O O Hf O O Hf O Hf Hf Hf O O Hf Hf O Hf O O O O O Hf O O O O O Hf Hf Hf O Hf O Hf O O O O O O Hf O O O O O Hf O Hf Rb Rb O Rb O Rb Rb Rb Rb O O Rb", "tags": "111011101000100000101010100111110001000011100110010010100101111001100101112111111212122221212121122212221112112222121112212121122211112222221121111111111111", "positions_angstrom": [[0.531, 1.504, 10.439], [8.164, 1.116, 9.036], [1.694, 5.619, 9.306], [2.651, 1.291, 7.031], [3.017, 7.401, 12.762], [0.786, 1.57, 11.964], [3.911, 7.838, 11.574], [8.625, 1.405, 5.922], [3.12, 4.198, 10.916], [2.862, 2.906, 6.962], [1.826, 6.92, 8.314], [10.411, 3.842, 5.872], [4.124, 6.636, 10.421], [6.499, 3.457, 7.195], [7.624, 4.631, 7.239], [4.256, 3.054, 6.04], [7.015, 5.874, 6.415], [8.949, 10.359, 5.499], [5.441, 8.373, 11.843], [7.37, 8.236, 5.373], [6.218, 3.268, 14.659], [3.783, 0.12, 7.069], [2.154, 4.063, 9.604], [3.461, 9.398, 6.038], [7.062, 8.185, 11.703], [7.291, 8.768, 8.58], [8.755, 1.414, 7.565], [7.411, 6.674, 12.324], [6.848, 5.167, 12.58], [7.066, 3.965, 9.904], [6.98, 2.658, 15.95], [2.389, 0.701, 16.038], [2.096, 7.242, 5.168], [6.136, 8.044, 7.69], [7.091, 1.838, 5.436], [2.716, 7.82, 17.888], [9.135, 4.276, 6.785], [0.604, 6.722, 5.656], [6.324, 7.329, 6.226], [3.176, 3.6, 8.42], [0.926, 3.022, 9.742], [7.9, 4.449, 17.917], [7.27, 2.373, 9.601], [7.843, 4.937, 8.803], [9.776, 2.42, 5.29], [7.426, 8.037, 10.026], [1.573, 8.332, 9.062], [1.421, 3.504, 6.455], [3.222, 7.095, 7.491], [7.63, 4.326, 11.377], [3.409, 7.758, 6.013], [8.639, 8.682, 7.621], [4.479, 5.119, 10.87], [4.869, 7.239, 5.504], [3.227, 9.2, 10.89], [10.0, 7.893, 5.391], [8.78, 8.806, 5.972], [1.529, 0.399, 9.677], [7.026, 10.352, 8.828], [5.498, 4.36, 9.843], [4.646, 4.678, 16.614], [5.24, 5.137, 12.293], [9.496, 1.034, 9.948], [5.224, 0.85, 6.844], [3.758, 9.966, 8.53], [7.146, 4.584, 14.038], [1.445, 9.854, 16.135], [0.204, 5.249, 5.035], [0.657, 6.54, 7.273], [2.495, 9.631, 9.535], [5.748, 2.313, 6.323], [5.938, 2.308, 13.446], [3.165, 4.884, 17.243], [2.991, 2.649, 19.392], [7.239, 2.566, 23.605], [8.055, 0.692, 17.88], [6.828, 6.259, 18.212], [4.115, 4.347, 19.538], [4.022, 7.786, 19.463], [5.493, 8.02, 18.117], [2.895, 0.73, 17.662], [1.989, 6.071, 23.599], [9.422, 7.809, 19.508], [9.68, 2.569, 23.548], [0.31, 0.799, 18.108], [7.241, 6.065, 23.6], [1.982, 9.57, 23.603], [9.634, 7.822, 21.591], [8.385, 7.818, 23.178], [1.573, 2.142, 16.082], [5.798, 9.566, 22.078], [0.268, 2.564, 19.943], [8.386, 0.815, 23.18], [0.242, 6.08, 19.83], [6.912, 4.313, 21.788], [7.988, 7.908, 17.835], [8.252, 9.55, 19.861], [3.132, 0.818, 23.178], [4.385, 0.816, 21.593], [6.914, 0.814, 21.792], [1.404, 2.477, 18.15], [4.385, 7.816, 21.591], [3.133, 7.819, 23.175], [3.135, 4.318, 23.18], [9.39, 0.817, 19.515], [5.53, 9.694, 20.011], [8.294, 2.58, 19.573], [0.549, 6.071, 22.072], [6.824, 9.596, 18.482], [5.568, 2.507, 19.923], [5.799, 6.065, 22.077], [6.913, 7.818, 21.79], [4.385, 4.317, 21.595], [9.636, 0.818, 21.592], [0.285, 9.543, 19.947], [9.682, 6.07, 23.545], [1.425, 6.144, 17.8], [5.252, 3.787, 17.849], [2.99, 5.973, 19.63], [1.663, 7.822, 21.784], [1.664, 0.821, 21.787], [3.027, 9.624, 19.643], [5.798, 2.564, 22.078], [6.896, 2.479, 18.085], [0.546, 9.571, 22.073], [0.366, 4.215, 17.972], [4.216, 0.849, 19.418], [9.677, 9.571, 23.548], [0.549, 2.57, 22.075], [1.988, 2.57, 23.604], [3.409, 0.547, 14.841], [0.194, 7.921, 17.959], [8.241, 6.142, 19.737], [0.92, 6.174, 15.99], [4.424, 9.566, 23.546], [8.386, 4.315, 23.176], [4.43, 2.566, 23.552], [4.431, 6.07, 23.551], [7.234, 9.567, 23.611], [1.664, 4.32, 21.788], [5.544, 5.969, 19.798], [9.386, 4.388, 19.457], [9.635, 4.316, 21.59], [1.511, 9.494, 18.229], [1.368, 9.753, 13.246], [2.702, 3.039, 13.64], [7.86, 9.31, 12.41], [9.775, 6.403, 10.673], [5.574, 0.737, 17.927], [9.64, 8.149, 15.516], [6.122, 10.558, 14.992], [3.598, 7.71, 15.362], [9.707, 3.914, 15.465], [4.769, 3.906, 15.193], [5.63, 5.944, 16.538], [5.456, 0.772, 11.444]]}, "run_times": ["melt and quench of 2 cells with the learned potential PET-MAD, 64 runs (156 atoms): 2,021 to 5,232 s each on 4 vCPUs (AMD EPYC, Intel Xeon).", "r²SCAN relaxation, 121 runs (156 atoms): 140 to 1,164 s each on 16 vCPUs (AMD EPYC, Intel Xeon).", "HSE06 single point, 4 runs (156 atoms): 389 to 1,005 s each on 16 vCPUs (AMD EPYC, Intel Xeon)."]}